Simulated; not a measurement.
{"formula": "SrCuAs2", "space_group": "Cmcm", "property": "relaxed structure and formation energy", "method": {"name": "r²SCAN", "program": "dft", "known_error": "On compounds other than oxides and halides in our tests, it missed measured formation enthalpies by 0.06 eV per atom and volumes by 1.6% on average. Its competing phases and elements may have used any of our builds. Put on one zero, their energies agreed within 0.13 meV per atom in nine of ten, but about one magnetic run in fifty ended in another state."}, "notes": ["A learned potential took the relaxation's first steps, and DFT finished it. No distortion of lower symmetry was looked for, except any that an order of spins or orbitals brings, so the crystal may be unstable against one.", "The hull is built from a list of measured and predicted phases of these elements, in the same method. Most of those were relaxed by a learned potential and then loosely by DFT, which in a few left the potential's cell as it was.", "In our tests the cohesive energies of 22 transition metals missed by 0.4 eV per atom on average, and a compound carries its elements' errors in proportion.", "The states at the Fermi level are averaged over about 0.1 eV.", "A label such as As1 counts that element's sites, in the structure's order.", "The formation energy is relative to fcc Sr (ferromagnetic in r²SCAN, unlike the real metal; the moments lower that metal by about 8 meV per Sr atom), fcc Cu and black As (not its usual form).", "Our list of phases has no other structure of this formula, so none was compared."], "structure": {"cell": {"a": 4.429, "b": 16.629, "c": 4.598}, "sites": [["Sr", "4c", 0, 0.1053, 0.25], ["Cu", "4c", 0, 0.3178, 0.25], ["As", "4c", 0, 0.4652, 0.25], ["As", "4c", 0, 0.7483, 0.25]], "relaxed_in": "r²SCAN", "before_relaxation": {"source": "a calculated one from the Alexandria database", "space_group": "Cmcm", "cell": {"a": 4.508, "b": 16.86, "c": 4.556}, "sites": [["Sr", "4c", 0, 0.105, 0.25], ["Cu", "4c", 0, 0.318, 0.25], ["As", "4c", 0, 0.4641, 0.25], ["As", "4c", 0, 0.7498, 0.25]]}}, "values": {"formation_energy_eV_per_atom": -0.707, "energy_above_hull_meV_per_atom": 26, "cohesive_energy_eV_per_atom": 3.56, "band_gap_eV": 0.0, "states_at_fermi_level_per_eV_per_atom": 0.28, "unenhanced_sommerfeld_coefficient_mJ_per_K2_per_mol_of_atoms": 0.65, "density_g_per_cm3": 5.9, "volume_Å3_per_atom": 21.17, "magnetic_order": "none", "dimensions_of_bonding": 3, "is_polar": false, "nearest_neighbours_Å": {"Cu–As": 2.45, "Sr–As": 3.21}, "neighbours": {"Sr": "10 As at 3.21 to 3.40 Å", "Cu": "5 As (1 at 2.45, 2 at 2.50 and 2 at 2.55 Å) [distorted CuAs₅ square pyramid]", "As1": "1 Cu at 2.45 Å, 2 As at 2.57 Å and 6 Sr (2 at 3.21 and 4 at 3.40 Å)", "As2": "4 Cu (2 at 2.50 and 2 at 2.55 Å) and 4 Sr (2 at 3.25 and 2 at 3.35 Å)"}, "shortest_distances_of_other_pairs_Å": {"Sr–Cu": 3.44, "Cu–Cu": 3.91}, "lowest_mixture_of_other_formulas": [{"formula": "SrCu2As2", "space_group": "P4/nmm", "share_of_atoms": 0.417, "formation_energy_eV_per_atom": -0.609, "structure_is_by_analogy": true}, {"formula": "SrAs3", "space_group": "C2/m", "share_of_atoms": 0.333, "formation_energy_eV_per_atom": -0.731, "structure_is_from": "the Materials Project"}, {"formula": "SrCuAs", "space_group": "P6_3/mmc", "share_of_atoms": 0.25, "formation_energy_eV_per_atom": -0.944, "structure_is_from": "the Materials Project"}], "energy_above_that_mixture_meV_per_atom": 26}, "notes_on_the_results": {"notes": ["Through its 10 As, Sr shares faces with 6 Sr and 5 Cu, edges with 8 Sr, and corners with 4 Sr and 6 Cu. Through its 5 As, Cu shares faces with 5 Sr, edges with 4 Cu, and corners with 6 Sr and 4 Cu (Cu–As–Cu 125 to 129°).", "The relaxed crystal is itself among the listed phases, one from Alexandria.", "No moments survive from a start with parallel spins."]}, "run_times": {"relaxation_and_ground_state": ["The learned potential PET-MAD, first guess at the structure, which DFT may not use (8 atoms): 11 s on 4 vCPUs (AMD EPYC).", "r²SCAN single point, 4 runs (8 atoms): from 12 s (75 k-points, spin-polarised) to 25 s (540 k-points) on 4 vCPUs (AMD EPYC), summing to 67 s.", "r²SCAN relaxation, 2 runs (8 atoms): 10 s (216 k-points, 6 steps) and 17 s (540 k-points, 5 steps) on 16 vCPUs (AMD EPYC).", "r²SCAN single point with band energies (8 atoms, 280 k-points, bands at 228 k-points): 10 s on 16 vCPUs (AMD EPYC).", "Together these used 15 vCPU-minutes."]}}